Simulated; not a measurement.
{"material": "amorphous La₀.₆Hf₀.₄O₁.₇ on InAlAs₂", "family": "amorphous insulators on silicon, germanium and other cubic channels", "design": {"channel": "InAlAs2", "host": "La", "guest": "Hf", "share": 0.4, "nitrogen": 0}, "what": "one periodic stack of amorphous La₀.₆Hf₀.₄O₁.₇ and InAlAs₂(001), with two interfaces", "formula": "Al24Hf20In24La30As40O97", "method": "A stack is periodic, with two abrupt interfaces on InAlAs₂(001), and has no native oxide, interlayer, hydrogen or fixed charge. Both of the channel's faces end in Al and In. The insulator has just enough extra anions to take the electrons of the faces' cut bonds. The channel is an unstrained, ordered cell of eight atoms, and not a random alloy. The insulator was melted and quenched between the faces by the learned potential PET-MAD, with every mass set to 25 u, under restraints that keep the channel whole, its back bonds free of anions, the anions apart and the film unpolarised. Then r²SCAN relaxed it for up to about eight steps at one k-point, with the channel's inner planes held, and lined up the two sides by the potentials at their atoms. The insulator's edges are medians over 6 cells of the glass alone, which PET-MAD quenched and r²SCAN relaxed. They are from PBE0 with 1/ε∞ of exact exchange, in one snapshot of PET-MAD's zero-point and 300 K vibrations. The channel's edges are HSE06's at r²SCAN's lattice, with the valence edge raised as spin–orbit coupling raises r²SCAN's. The code is our DFT code, but for the channel's lattice and spin–orbit shift and the glass's ε∞, which are VASP's.", "check_against_measurements": {"summary": "This method failed its check, against internal photoemission from one group on 12 channels and photoemission from seven groups on silicon. Between channels, a change in the insulator's conduction edge over the channel's valence edge was 0.68 eV off (root mean square), where 0.5 was allowed and predicting no change gives 0.70. A change of insulator was 0.69 eV off for electrons, against 0.64, and 0.87 for holes, against 0.92. Without silica, both were about twice as far off as predicting no change. Against internal photoemission, the conduction edges of insulators other than silica lay 0.5 eV too low on silicon, on average, and 0.5 eV too high on germanium. Barriers for holes were 0.7 eV too high on average, and Al₂O₃'s and HfO₂'s on silicon 0.9 to 2.3 eV too high. Nine of the alloy channels weren't compared, SiGe among them. The channel's gap, which the barrier for electrons subtracts, is unchecked, as are the density, the permittivity and the bonds.", "properties": {}}, "caveats": ["The potential feels no long-range field, and it sets where the ions near the interface end up, and so the interface's dipole. Melting eight pairs again in r²SCAN moved their mean barriers by up to 0.7 eV, and the standard errors leave that out.", "A stack has a gap if r²SCAN gives it over 0.3 eV at its one k-point. The others are averaged in, and the mean is unsound if they are the majority.", "By our own rule, a cell is partly crystallised if its cations' strongest Bragg peak is over half a perfect crystal's. Glassy ones have 0.15 to 0.4 of it, and some lie between.", "The hybrid's gaps of these glasses can miss those of real films by about 2 eV either way. Silica's is 9.9 eV against a measured 8.9 (Afanas'ev and Stesmans, 2000)."], "this_stack": {"electron_barrier_ev": 2.063, "hole_barrier_ev": 2.245, "r2scan_gap_at_one_k_point_ev": 2.002}, "mean_of_all_stacks": {"electron_barrier_ev": 2.003, "hole_barrier_ev": 2.304, "percent_with_a_gap": 100.0}, "partly_crystallised": false, "strongest_bragg_peak_of_the_cations": 0.454, "mean_atom_of_the_channel_faces": {"bonds_to_insulator_anions": 2.062, "bonds_to_insulator_cations": 0.0, "bonds_along_the_face": 0.0, "share_with_under_four_bonds": 0.0}, "largest_force_left_ev_angstrom": 0.091, "quench_ps": 13.8, "structure_from_learned_potential": {"lattice_angstrom": [[11.771, 0.0, 0.0], [0.0, 11.771, 0.0], [0.0, 0.0, 33.239]], "sites_fractional": [["Al", 0.9853, 0.9801, 0.4397], ["In", 0.2833, 0.2898, 0.4485], ["Al", 0.0092, 0.5265, 0.4505], ["In", 0.2263, 0.7294, 0.4457], ["Al", 0.5292, 0.0117, 0.4378], ["In", 0.7245, 0.2343, 0.4418], ["Al", 0.4857, 0.5051, 0.4461], ["In", 0.7575, 0.7763, 0.4374], ["As", 0.1155, 0.3831, 0.4058], ["As", 0.3908, 0.1403, 0.4007], ["As", 0.1176, 0.8717, 0.3973], ["As", 0.3805, 0.6305, 0.4004], ["As", 0.6099, 0.3832, 0.4008], ["As", 0.8904, 0.1337, 0.4007], ["As", 0.6169, 0.8786, 0.3908], ["As", 0.8846, 0.6261, 0.4011], ["Al", 0.0063, 0.2556, 0.356], ["In", 0.256, 0.0071, 0.3556], ["Al", 0.9996, 0.7488, 0.3539], ["In", 0.2477, 0.4993, 0.3553], ["Al", 0.5016, 0.2558, 0.354], ["In", 0.7588, 0.0084, 0.3527], ["Al", 0.4981, 0.7496, 0.3531], ["In", 0.751, 0.5011, 0.3552], ["As", 0.1142, 0.125, 0.3099], ["As", 0.3858, 0.375, 0.3099], ["As", 0.1142, 0.625, 0.3099], ["As", 0.3858, 0.875, 0.3099], ["As", 0.6142, 0.125, 0.3099], ["As", 0.8858, 0.375, 0.3099], ["As", 0.6142, 0.625, 0.3099], ["As", 0.8858, 0.875, 0.3099], ["Al", 0.0, 0.0, 0.2656], ["In", 0.25, 0.25, 0.2656], ["Al", 0.0, 0.5, 0.2656], ["In", 0.25, 0.75, 0.2656], ["Al", 0.5, 0.0, 0.2656], ["In", 0.75, 0.25, 0.2656], ["Al", 0.5, 0.5, 0.2656], ["In", 0.75, 0.75, 0.2656], ["As", 0.1142, 0.375, 0.2213], ["As", 0.3858, 0.125, 0.2213], ["As", 0.1142, 0.875, 0.2213], ["As", 0.3858, 0.625, 0.2213], ["As", 0.6142, 0.375, 0.2213], ["As", 0.8858, 0.125, 0.2213], ["As", 0.6142, 0.875, 0.2213], ["As", 0.8858, 0.625, 0.2213], ["Al", 0.0, 0.25, 0.1771], ["In", 0.25, 0.0, 0.1771], ["Al", 0.0, 0.75, 0.1771], ["In", 0.25, 0.5, 0.1771], ["Al", 0.5, 0.25, 0.1771], ["In", 0.75, 0.0, 0.1771], ["Al", 0.5, 0.75, 0.1771], ["In", 0.75, 0.5, 0.1771], ["As", 0.1142, 0.125, 0.1328], ["As", 0.3858, 0.375, 0.1328], ["As", 0.1142, 0.625, 0.1328], ["As", 0.3858, 0.875, 0.1328], ["As", 0.6142, 0.125, 0.1328], ["As", 0.8858, 0.375, 0.1328], ["As", 0.6142, 0.625, 0.1328], ["As", 0.8858, 0.875, 0.1328], ["Al", 0.0049, 0.9943, 0.0874], ["In", 0.2621, 0.2366, 0.0875], ["Al", 0.0124, 0.4895, 0.0918], ["In", 0.2586, 0.7413, 0.0866], ["Al", 0.4992, 0.9996, 0.0903], ["In", 0.7509, 0.2455, 0.0854], ["Al", 0.5028, 0.4924, 0.0851], ["In", 0.748, 0.7526, 0.0893], ["As", 0.1291, 0.3743, 0.0452], ["As", 0.4121, 0.1273, 0.0434], ["As", 0.1252, 0.8742, 0.0406], ["As", 0.3912, 0.6157, 0.0381], ["As", 0.6115, 0.3637, 0.037], ["As", 0.8921, 0.1129, 0.0394], ["As", 0.6079, 0.8731, 0.0452], ["As", 0.895, 0.6178, 0.0533], ["Al", 0.0003, 0.2663, 0.0025], ["In", 0.3067, 0.9732, 0.0044], ["Al", 0.0232, 0.7139, 0.0085], ["In", 0.2429, 0.5031, 0.992], ["Al", 0.5537, 0.2578, 0.9684], ["In", 0.7198, 0.0142, 0.0006], ["Al", 0.505, 0.751, 0.9947], ["In", 0.7833, 0.4778, 0.0102], ["La", 0.566, 0.6932, 0.7525], ["O", 0.038, 0.1978, 0.7806], ["O", 0.6183, 0.6949, 0.9667], ["La", 0.0789, 0.8925, 0.8409], ["La", 0.0937, 0.7038, 0.6405], ["La", 0.5383, 0.6682, 0.6326], ["O", 0.4092, 0.2415, 0.9598], ["La", 0.0057, 0.212, 0.5071], ["Hf", 0.942, 0.1051, 0.7331], ["O", 0.9527, 0.4569, 0.4922], ["O", 0.3041, 0.2516, 0.812], ["Hf", 0.8002, 0.8553, 0.7882], ["O", 0.8576, 0.0262, 0.6863], ["O", 0.094, 0.6034, 0.7103], ["La", 0.0421, 0.0029, 0.943], ["O", 0.4974, 0.9016, 0.6429], ["La", 0.3098, 0.72, 0.558], ["O", 0.2831, 0.0093, 0.6406], ["Hf", 0.2511, 0.2302, 0.9428], ["O", 0.1112, 0.8358, 0.9104], ["La", 0.9958, 0.427, 0.7406], ["O", 0.0625, 0.0176, 0.4826], ["Hf", 0.5569, 0.7643, 0.8528], ["La", 0.0985, 0.4932, 0.5485], ["O", 0.6624, 0.5136, 0.7238], ["Hf", 0.4829, 0.9781, 0.5864], ["Hf", 0.3527, 0.9001, 0.7704], ["O", 0.22, 0.2097, 0.4993], ["O", 0.6916, 0.7285, 0.8124], ["O", 0.2835, 0.4765, 0.8365], ["O", 0.2154, 0.6431, 0.901], ["La", 0.8873, 0.0233, 0.6058], ["La", 0.0426, 0.7671, 0.741], ["O", 0.0498, 0.1321, 0.6249], ["O", 0.3443, 0.0032, 0.7196], ["Hf", 0.781, 0.742, 0.94], ["O", 0.0838, 0.2994, 0.5644], ["O", 0.4647, 0.5164, 0.7687], ["Hf", 0.601, 0.7037, 0.5294], ["La", 0.8333, 0.6647, 0.5895], ["O", 0.4734, 0.429, 0.8652], ["O", 0.5054, 0.1584, 0.8738], ["O", 0.0826, 0.2075, 0.9637], ["O", 0.9004, 0.7041, 0.6559], ["O", 0.418, 0.331, 0.5693], ["O", 0.6259, 0.3993, 0.5407], ["Hf", 0.3405, 0.8668, 0.6732], ["O", 0.6656, 0.9077, 0.7534], ["O", 0.434, 0.9422, 0.4668], ["La", 0.8477, 0.6031, 0.842], ["O", 0.7375, 0.9805, 0.8286], ["O", 0.3429, 0.0325, 0.557], ["O", 0.4115, 0.0487, 0.796], ["O", 0.4062, 0.4028, 0.4731], ["La", 0.6137, 0.0985, 0.78], ["O", 0.8787, 0.4469, 0.5726], ["La", 0.2422, 0.4558, 0.6754], ["Hf", 0.052, 0.6677, 0.921], ["O", 0.9845, 0.0225, 0.879], ["Hf", 0.614, 0.5406, 0.9242], ["O", 0.7093, 0.4575, 0.8736], ["La", 0.8947, 0.1438, 0.8311], ["La", 0.7481, 0.2729, 0.6954], ["O", 0.9971, 0.521, 0.8939], ["O", 0.8677, 0.4628, 0.6888], ["O", 0.1082, 0.4896, 0.6237], ["O", 0.7875, 0.2311, 0.6281], ["O", 0.8978, 0.7253, 0.8949], ["O", 0.4302, 0.6744, 0.8736], ["Hf", 0.4493, 0.459, 0.533], ["O", 0.4057, 0.7933, 0.7235], ["O", 0.673, 0.6832, 0.8919], ["O", 0.8345, 0.7325, 0.7392], ["O", 0.6695, 0.8121, 0.4905], ["O", 0.0795, 0.6878, 0.5673], ["O", 0.4759, 0.8288, 0.5521], ["La", 0.9709, 0.3252, 0.6269], ["O", 0.7743, 0.5508, 0.9504], ["O", 0.5303, 0.5825, 0.488], ["O", 0.2369, 0.0409, 0.9497], ["O", 0.6094, 0.1077, 0.7094], ["O", 0.1757, 0.3686, 0.7317], ["O", 0.0997, 0.0632, 0.7137], ["Hf", 0.7853, 0.6136, 0.6892], ["O", 0.2434, 0.2086, 0.886], ["O", 0.6653, 0.75, 0.5833], ["O", 0.4297, 0.5372, 0.6789], ["O", 0.9385, 0.7559, 0.9679], ["Hf", 0.4119, 0.392, 0.8048], ["O", 0.1104, 0.6252, 0.9782], ["O", 0.7959, 0.1748, 0.762], ["O", 0.4876, 0.6, 0.566], ["O", 0.8923, 0.3525, 0.9842], ["La", 0.4292, 0.1608, 0.6809], ["O", 0.1697, 0.8461, 0.6865], ["La", 0.6087, 0.2631, 0.5941], ["O", 0.882, 0.8909, 0.4613], ["O", 0.7109, 0.5753, 0.6361], ["Hf", 0.6027, 0.3135, 0.8676], ["O", 0.3141, 0.7402, 0.6306], ["La", 0.2208, 0.1914, 0.751], ["La", 0.6833, 0.9309, 0.6869], ["Hf", 0.3527, 0.1201, 0.8495], ["Hf", 0.514, 0.435, 0.7134], ["O", 0.9308, 0.9674, 0.7746], ["Hf", 0.3431, 0.5275, 0.8931], ["La", 0.7434, 0.9871, 0.5148], ["O", 0.9478, 0.2538, 0.7004], ["O", 0.6429, 0.7347, 0.6889], ["La", 0.278, 0.0114, 0.4914], ["O", 0.944, 0.7654, 0.8114], ["La", 0.0179, 0.8141, 0.5152], ["O", 0.6147, 0.357, 0.9332], ["O", 0.5621, 0.2975, 0.8089], ["O", 0.1943, 0.8552, 0.7819], ["O", 0.802, 0.2838, 0.4949], ["O", 0.2228, 0.8143, 0.5026], ["La", 0.2713, 0.2059, 0.5864], ["O", 0.3992, 0.8395, 0.9735], ["O", 0.9723, 0.481, 0.8069], ["La", 0.3216, 0.8329, 0.9076], ["O", 0.6331, 0.0426, 0.5703], ["O", 0.5656, 0.3236, 0.6685], ["O", 0.2769, 0.2726, 0.6537], ["O", 0.7577, 0.9111, 0.946], ["O", 0.8726, 0.8619, 0.5557], ["O", 0.2472, 0.4141, 0.9344], ["O", 0.4528, 0.5437, 0.9395], ["O", 0.6408, 0.086, 0.4607], ["O", 0.9735, 0.2766, 0.873], ["O", 0.4696, 0.1381, 0.6144], ["O", 0.4667, 0.8057, 0.8023], ["O", 0.7514, 0.6068, 0.5245], ["O", 0.2708, 0.9721, 0.8584], ["O", 0.6361, 0.1318, 0.963], ["La", 0.658, 0.0324, 0.898], ["Hf", 0.1226, 0.0072, 0.6574], ["La", 0.856, 0.3646, 0.9157], ["O", 0.2893, 0.5308, 0.5372], ["La", 0.1061, 0.3914, 0.848], ["O", 0.0348, 0.9001, 0.6234], ["O", 0.8919, 0.1015, 0.5439], ["O", 0.0923, 0.6334, 0.4718], ["Hf", 0.7893, 0.4388, 0.5234], ["O", 0.7407, 0.2108, 0.8741], ["O", 0.5187, 0.8971, 0.8848], ["O", 0.4156, 0.31, 0.7389]]}, "structure_after_r2scan": {"lattice_angstrom": [[11.771, 0.0, 0.0], [0.0, 11.771, 0.0], [0.0, 0.0, 33.239]], "sites_fractional": [["Al", 0.9832, 0.9815, 0.4394], ["In", 0.2816, 0.2902, 0.4484], ["Al", 0.0077, 0.527, 0.4501], ["In", 0.2228, 0.7309, 0.4458], ["Al", 0.5254, 0.0127, 0.4378], ["In", 0.7226, 0.2334, 0.4418], ["Al", 0.4837, 0.5055, 0.446], ["In", 0.7551, 0.7782, 0.4377], ["As", 0.1142, 0.3836, 0.4052], ["As", 0.3889, 0.1422, 0.4003], ["As", 0.1156, 0.8724, 0.3968], ["As", 0.3792, 0.6333, 0.4008], ["As", 0.6088, 0.3836, 0.4009], ["As", 0.8885, 0.1351, 0.4002], ["As", 0.6146, 0.8796, 0.3909], ["As", 0.8826, 0.6281, 0.4013], ["Al", 0.0061, 0.2558, 0.3559], ["In", 0.2557, 0.0066, 0.3558], ["Al", 0.999, 0.749, 0.3541], ["In", 0.2486, 0.5003, 0.3557], ["Al", 0.5015, 0.2559, 0.354], ["In", 0.7581, 0.0074, 0.353], ["Al", 0.4977, 0.7498, 0.3532], ["In", 0.7509, 0.5008, 0.3555], ["As", 0.1142, 0.125, 0.3099], ["As", 0.3858, 0.375, 0.3099], ["As", 0.1142, 0.625, 0.3099], ["As", 0.3858, 0.875, 0.3099], ["As", 0.6142, 0.125, 0.3099], ["As", 0.8858, 0.375, 0.3099], ["As", 0.6142, 0.625, 0.3099], ["As", 0.8858, 0.875, 0.3099], ["Al", 0.0, 0.0, 0.2656], ["In", 0.25, 0.25, 0.2656], ["Al", 0.0, 0.5, 0.2656], ["In", 0.25, 0.75, 0.2656], ["Al", 0.5, 0.0, 0.2656], ["In", 0.75, 0.25, 0.2656], ["Al", 0.5, 0.5, 0.2656], ["In", 0.75, 0.75, 0.2656], ["As", 0.1142, 0.375, 0.2213], ["As", 0.3858, 0.125, 0.2213], ["As", 0.1142, 0.875, 0.2213], ["As", 0.3858, 0.625, 0.2213], ["As", 0.6142, 0.375, 0.2213], ["As", 0.8858, 0.125, 0.2213], ["As", 0.6142, 0.875, 0.2213], ["As", 0.8858, 0.625, 0.2213], ["Al", 0.0, 0.25, 0.1771], ["In", 0.25, 0.0, 0.1771], ["Al", 0.0, 0.75, 0.1771], ["In", 0.25, 0.5, 0.1771], ["Al", 0.5, 0.25, 0.1771], ["In", 0.75, 0.0, 0.1771], ["Al", 0.5, 0.75, 0.1771], ["In", 0.75, 0.5, 0.1771], ["As", 0.1142, 0.125, 0.1328], ["As", 0.3858, 0.375, 0.1328], ["As", 0.1142, 0.625, 0.1328], ["As", 0.3858, 0.875, 0.1328], ["As", 0.6142, 0.125, 0.1328], ["As", 0.8858, 0.375, 0.1328], ["As", 0.6142, 0.625, 0.1328], ["As", 0.8858, 0.875, 0.1328], ["Al", 0.004, 0.995, 0.0871], ["In", 0.2608, 0.2378, 0.0873], ["Al", 0.0114, 0.4906, 0.0911], ["In", 0.258, 0.742, 0.0866], ["Al", 0.4983, 0.0002, 0.0897], ["In", 0.75, 0.2464, 0.0854], ["Al", 0.502, 0.4931, 0.0849], ["In", 0.7474, 0.7534, 0.0894], ["As", 0.1291, 0.3765, 0.0447], ["As", 0.4103, 0.1296, 0.0434], ["As", 0.1236, 0.8736, 0.0408], ["As", 0.3905, 0.617, 0.0382], ["As", 0.6095, 0.3632, 0.0372], ["As", 0.8906, 0.1153, 0.0397], ["As", 0.6082, 0.8736, 0.0449], ["As", 0.8926, 0.6184, 0.0533], ["Al", 0.9985, 0.2684, 0.0024], ["In", 0.304, 0.9749, 0.0042], ["Al", 0.0209, 0.7138, 0.0085], ["In", 0.2436, 0.5049, 0.9907], ["Al", 0.5515, 0.2589, 0.9679], ["In", 0.7192, 0.0158, 0.9999], ["Al", 0.5032, 0.7528, 0.9947], ["In", 0.7804, 0.4793, 0.0096], ["La", 0.5616, 0.693, 0.752], ["O", 0.034, 0.2006, 0.7804], ["O", 0.6164, 0.6971, 0.9667], ["La", 0.0743, 0.8914, 0.84], ["La", 0.0899, 0.7054, 0.6401], ["La", 0.5342, 0.6715, 0.632], ["O", 0.4068, 0.2438, 0.9601], ["La", 0.0026, 0.2143, 0.5072], ["Hf", 0.938, 0.1061, 0.733], ["O", 0.9507, 0.4568, 0.4916], ["O", 0.301, 0.2521, 0.8116], ["Hf", 0.7965, 0.8562, 0.7879], ["O", 0.8544, 0.0268, 0.6866], ["O", 0.0895, 0.6046, 0.7101], ["La", 0.0415, 0.005, 0.9413], ["O", 0.4934, 0.9037, 0.6428], ["La", 0.3075, 0.7218, 0.5575], ["O", 0.2784, 0.012, 0.6407], ["Hf", 0.249, 0.2325, 0.9425], ["O", 0.1085, 0.8362, 0.9101], ["La", 0.9915, 0.4288, 0.7403], ["O", 0.0605, 0.0202, 0.482], ["Hf", 0.5543, 0.766, 0.8521], ["La", 0.0962, 0.4948, 0.548], ["O", 0.6589, 0.5138, 0.7231], ["Hf", 0.481, 0.9799, 0.5865], ["Hf", 0.3497, 0.9002, 0.7696], ["O", 0.2171, 0.2113, 0.4988], ["O", 0.6886, 0.7287, 0.8116], ["O", 0.2808, 0.4781, 0.8357], ["O", 0.2134, 0.644, 0.9012], ["La", 0.8829, 0.0257, 0.6058], ["La", 0.0389, 0.7678, 0.7405], ["O", 0.0467, 0.1339, 0.6247], ["O", 0.342, 0.0045, 0.7195], ["Hf", 0.779, 0.7438, 0.9395], ["O", 0.082, 0.3008, 0.5642], ["O", 0.4622, 0.5169, 0.768], ["Hf", 0.5973, 0.7048, 0.5292], ["La", 0.8295, 0.6639, 0.5889], ["O", 0.4695, 0.4293, 0.8641], ["O", 0.502, 0.1601, 0.8737], ["O", 0.0811, 0.21, 0.9638], ["O", 0.8962, 0.7043, 0.6551], ["O", 0.4138, 0.3336, 0.5693], ["O", 0.623, 0.4003, 0.5402], ["Hf", 0.3363, 0.869, 0.6729], ["O", 0.6627, 0.9084, 0.7532], ["O", 0.4292, 0.943, 0.4662], ["La", 0.8437, 0.6044, 0.8419], ["O", 0.733, 0.9804, 0.8287], ["O", 0.3407, 0.0342, 0.5568], ["O", 0.4075, 0.0487, 0.7959], ["O", 0.4048, 0.4025, 0.4727], ["La", 0.6092, 0.0984, 0.7796], ["O", 0.8744, 0.4488, 0.5719], ["La", 0.2395, 0.4598, 0.6759], ["Hf", 0.0499, 0.668, 0.921], ["O", 0.9809, 0.0234, 0.878], ["Hf", 0.611, 0.5433, 0.9237], ["O", 0.7055, 0.4595, 0.8734], ["La", 0.8919, 0.1459, 0.8302], ["La", 0.7455, 0.2754, 0.6953], ["O", 0.9943, 0.5214, 0.8938], ["O", 0.8633, 0.4634, 0.6884], ["O", 0.1061, 0.4928, 0.6236], ["O", 0.7849, 0.232, 0.6279], ["O", 0.8964, 0.7266, 0.8947], ["O", 0.429, 0.6756, 0.8736], ["Hf", 0.4459, 0.46, 0.5327], ["O", 0.4019, 0.7941, 0.7229], ["O", 0.6707, 0.6855, 0.8914], ["O", 0.8316, 0.7349, 0.7385], ["O", 0.6648, 0.8138, 0.4902], ["O", 0.0745, 0.6889, 0.5669], ["O", 0.4737, 0.8305, 0.5522], ["La", 0.9686, 0.3271, 0.6265], ["O", 0.7707, 0.5523, 0.9503], ["O", 0.5261, 0.5842, 0.4877], ["O", 0.2374, 0.0428, 0.9497], ["O", 0.6057, 0.109, 0.7095], ["O", 0.1727, 0.3724, 0.7323], ["O", 0.095, 0.0638, 0.7137], ["Hf", 0.7814, 0.6151, 0.6884], ["O", 0.2426, 0.211, 0.886], ["O", 0.6623, 0.7507, 0.5827], ["O", 0.4279, 0.539, 0.6784], ["O", 0.9348, 0.7532, 0.9682], ["Hf", 0.4088, 0.3924, 0.8039], ["O", 0.11, 0.6267, 0.9783], ["O", 0.7924, 0.1765, 0.7619], ["O", 0.4847, 0.6009, 0.5657], ["O", 0.8894, 0.3536, 0.9842], ["La", 0.4272, 0.162, 0.6805], ["O", 0.1658, 0.8481, 0.6862], ["La", 0.6065, 0.2648, 0.5937], ["O", 0.8794, 0.8928, 0.4608], ["O", 0.7068, 0.5766, 0.6358], ["Hf", 0.5994, 0.3152, 0.8669], ["O", 0.31, 0.7426, 0.6302], ["La", 0.2168, 0.1941, 0.7501], ["La", 0.6788, 0.9322, 0.6868], ["Hf", 0.3499, 0.1211, 0.8491], ["Hf", 0.5109, 0.436, 0.7128], ["O", 0.9277, 0.9704, 0.7756], ["Hf", 0.341, 0.5291, 0.8922], ["La", 0.7398, 0.9874, 0.515], ["O", 0.945, 0.2548, 0.7004], ["O", 0.6401, 0.7353, 0.6886], ["La", 0.2749, 0.0136, 0.492], ["O", 0.94, 0.7655, 0.8107], ["La", 0.0139, 0.816, 0.5153], ["O", 0.6116, 0.3589, 0.9331], ["O", 0.5602, 0.2985, 0.8083], ["O", 0.1913, 0.8567, 0.7816], ["O", 0.7989, 0.2851, 0.4943], ["O", 0.2193, 0.8164, 0.5024], ["La", 0.2685, 0.2075, 0.587], ["O", 0.3966, 0.841, 0.9739], ["O", 0.9673, 0.4823, 0.8067], ["La", 0.3191, 0.8354, 0.9076], ["O", 0.6336, 0.0411, 0.5718], ["O", 0.5633, 0.3245, 0.6683], ["O", 0.2729, 0.2754, 0.6545], ["O", 0.7579, 0.9137, 0.9459], ["O", 0.8696, 0.8633, 0.555], ["O", 0.2447, 0.4156, 0.9338], ["O", 0.4493, 0.5441, 0.9394], ["O", 0.6362, 0.0874, 0.461], ["O", 0.9707, 0.2779, 0.8729], ["O", 0.4668, 0.1392, 0.6138], ["O", 0.4632, 0.8068, 0.802], ["O", 0.7474, 0.6073, 0.5232], ["O", 0.2666, 0.9745, 0.859], ["O", 0.6347, 0.1335, 0.9628], ["La", 0.6553, 0.0336, 0.8971], ["Hf", 0.1179, 0.0088, 0.6573], ["La", 0.8532, 0.3664, 0.915], ["O", 0.2865, 0.5331, 0.5361], ["La", 0.1032, 0.3928, 0.8474], ["O", 0.0305, 0.902, 0.6232], ["O", 0.8894, 0.1022, 0.5436], ["O", 0.0914, 0.6325, 0.4719], ["Hf", 0.786, 0.4404, 0.5227], ["O", 0.7375, 0.2122, 0.8737], ["O", 0.5162, 0.8983, 0.8842], ["O", 0.4128, 0.3105, 0.7381]]}, "definitions": "The barrier for holes is the channel's valence edge less the insulator's, and that for electrons is the insulator's conduction edge less the channel's. By our own rule, the glass's valence edge passes over one filled level for every 20 anions, which in oxides usually puts it 0.2 to 0.7 eV under the highest, and with nitrogen can put it further. Its conduction edge passes over up to as many empty levels that are spread over fewer than ten atoms.", "run_times": ["r²SCAN and HSE06 on the channel's crystal in our DFT code (8 atoms): 322 s on 16 vCPUs (Intel Xeon).", "melt, quench and vibrations of the glass with PET-MAD, 6 runs (100 atoms): 1,805 to 3,463 s each on 4 vCPUs (AMD EPYC).", "r²SCAN relaxation of the glass in our DFT code, 6 runs (100 atoms): 272 to 474 s each on 16 vCPUs (AMD EPYC, Intel Xeon).", "levels of the glass in our DFT code, once with HSE06 and twice with dielectric-dependent PBE0, 6 runs (100 atoms): 453 to 999 s each on 16 vCPUs (AMD EPYC, Intel Xeon).", "melt and quench of the insulator on the channel with PET-MAD, 10 runs (235 atoms): 519 to 1,931 s each on 16 vCPUs (AMD EPYC, Intel Xeon).", "r²SCAN relaxation of the stack in our DFT code, 10 runs (235 atoms): 306 to 987 s each on 16 vCPUs (AMD EPYC, Intel Xeon)."]}